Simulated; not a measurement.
{"formula": "CaCoSi2O6", "space_group": "C2/c", "property": "lattice thermal conductivity", "of": {"temperature_K": 300}, "method": {"name": "the phonons' Boltzmann equation with three-phonon, four-phonon and isotope scattering but none by spins, and wave-like tunnelling between branches, on forces from r²SCAN+U", "program": "The DFT code, phono3py 4.13 and FourPhonon 1.3, with our own scripts for the force constants", "known_error": "In our test of r²SCAN near 300 K on 44 crystals that are bonded in three dimensions, it lay typically 13% above single crystals' measured values and 50% above polycrystals', and one in ten was off by a factor of 2. None of those was a metal or a magnet, or held hydrogen."}, "notes": ["Those differ slightly, which adds to the error of any difference between the runs, and can by itself fail a check.", "The conductivity is a mean over directions, for the perfect lattice as it is at 0 K, whether or not that survives to this temperature.", "The force constants were fitted to the forces in 36 randomly displaced supercells, with Born charges found by perturbation theory with PBEsol+U, on the crystal as relaxed in that, with a U of 3.32 eV on Co.", "The forces are those of the antiferromagnetic state that was calculated, at 0 K. Heat that the spins carry is left out, and so is their scattering of phonons. That scattering would lower the lattice's part, above all where the spins are disordered. In our test at 300 K, MnF₂, MnO and MnTe, and NiO and Fe₂O₃ with a U, came out at 0.7 to 1.4 times their measured conductivities, but Cr₂O₃ at 3.4 times.", "The strongest bonds set the cubic forces' share, which says little of a loosely held atom.", "The carriers' medians are weighted by the heat that each mode carries, and that of the free path needn't be the product of the other two. These medians follow whichever modes still carry the heat, so more scattering can raise them.", "Branches are counted from the lowest at each wavevector.", "The phonons' mesh has 350 wavevectors, and a listed mode's share of the heat is that of all its equivalent wavevectors together. The modes nearest Γ also stand for the longer waves that the mesh misses, so their shares, and those of the lowest frequencies, depend on the mesh.", "Tunnelling between branches is in the conductivity, and is left out of the shares of the heat and of the medians.", "The grains' walls are taken to scatter every phonon. The values by axis within one grain have the bulk crystal's tunnelling.", "An element's sites are numbered in the order in which the structure lists them.", "The heat capacity and the diffusivity too are the vibrations' alone.", "Wavevectors q are in the reciprocal axes of the conventional cell.", "The remaining notes are on the crystal's structure and ground state.", "In our tests on oxides, the gap in r²SCAN with a U missed measured ones by 0.5 eV on average, and was about as often too wide as too narrow.", "r²SCAN+U can choose the wrong magnetic order, or give one to a crystal that really has none."], "values": {"conductivity_W_per_m_K": 6.9, "conductivity_by_axis_W_per_m_K": {"a": 6.1, "b": 5.3, "c": 9.2}, "principal_conductivities_W_per_m_K": [5.3, 6.1, 9.4], "isotopically_pure_conductivity_W_per_m_K": 7.0, "conductivity_in_100_nm_grains_W_per_m_K": 5.1, "conductivity_by_axis_within_one_100_nm_grain_W_per_m_K": {"a": 4.2, "b": 3.6, "c": 7.4}, "frequency_below_which_heat_is_carried_in_100_nm_grains_cm-1": {"50%": 116, "90%": 329}, "percent_of_heat_by_the_lowest_three_branches_in_100_nm_grains": 52, "lattice_thermal_diffusivity_mm2_per_s": 2.7, "isochoric_heat_capacity_MJ_per_m3_K": 2.53, "heat_carriers": {"median_free_path_nm": 23, "median_speed_km_per_s": 3.6, "median_lifetime_ps": 5.8, "percent_of_heat_capacity_that_carries_half_the_heat": 1.1}, "frequency_below_which_heat_is_carried_cm-1": {"50%": 87, "90%": 279}, "percent_of_heat_by_frequency_cm-1": {"0 to 50": 18, "50 to 100": 39, "100 to 150": 14, "150 to 200": 10, "200 to 250": 7, "250 to 300": 3, "300 to 350": 2, "350 to 400": 1, "400 to 450": 1, "over 450": 5}, "percent_of_heat_by_branch": {"1": 20, "2": 22, "3": 22, "4": 4, "5": 2, "6": 2, "7 to 60": 29}, "modes_that_carry_the_most_heat": [{"branch": 3, "at": "q = (1/5, 0, 0)", "equivalent_wavevectors": 2, "frequency_cm-1": 55, "speed_km_per_s": 7.7, "lifetime_ps": 36, "percent_of_heat": 5.4}, {"branch": 1, "at": "q = (1/5, 1/5, 0)", "equivalent_wavevectors": 4, "frequency_cm-1": 38, "speed_km_per_s": 3.6, "lifetime_ps": 47, "percent_of_heat": 3.0}, {"branch": 2, "at": "q = (0, 1/5, 0)", "equivalent_wavevectors": 2, "frequency_cm-1": 32, "speed_km_per_s": 4.2, "lifetime_ps": 59, "percent_of_heat": 3.0}, {"branch": 3, "at": "q = (0, 1/5, 0)", "equivalent_wavevectors": 2, "frequency_cm-1": 50, "speed_km_per_s": 6.6, "lifetime_ps": 22, "percent_of_heat": 2.7}, {"branch": 3, "at": "q = (0, 0, 1/7)", "equivalent_wavevectors": 2, "frequency_cm-1": 77, "speed_km_per_s": 7.7, "lifetime_ps": 12, "percent_of_heat": 2.6}, {"branch": 2, "at": "q = (0, 0, 1/7)", "equivalent_wavevectors": 2, "frequency_cm-1": 40, "speed_km_per_s": 4.2, "lifetime_ps": 35, "percent_of_heat": 2.2}, {"branch": 3, "at": "q = (0, 1/5, 1/7)", "equivalent_wavevectors": 4, "frequency_cm-1": 90, "speed_km_per_s": 6.5, "lifetime_ps": 8.6, "percent_of_heat": 1.9}, {"branch": 3, "at": "q = (1/5, 1/5, 0)", "equivalent_wavevectors": 4, "frequency_cm-1": 76, "speed_km_per_s": 6.9, "lifetime_ps": 8.1, "percent_of_heat": 1.8}], "heat_capacity_weighted_anharmonic_linewidth_percent_of_frequency": 1.5, "cubic_forces_at_classical_thermal_displacements_percent_of_harmonic": 14, "four_phonon_percent_of_heat_carrying_phonons_scattering": 7, "tunnelling_percent_of_conductivity": 8}, "structure": {"cell": {"a": 9.813, "b": 8.951, "c": 5.262, "beta": 105.63}, "sites": [["Ca", "4e", 0, 0.2017, 0.25], ["Co", "4e", 0, 0.5928, 0.25], ["Si", "8f", 0.2129, 0.0927, 0.768], ["O", "8f", 0.1173, 0.4107, 0.1469], ["O", "8f", 0.1388, 0.249, 0.6766], ["O", "8f", 0.1497, 0.0186, 0.004]], "relaxed_in": "r²SCAN+U (U = 2.3 eV on Co)", "starting_structure": "a measured one from the Crystallography Open Database"}, "ground_state": {"method": "r²SCAN+U", "program": "dft", "energy_above_hull_meV_per_atom": 0, "magnetic_order": "antiferromagnetic"}, "notes_on_the_results": {"notes": ["The direction of the lowest principal value lies along b.", "The conductivity would be 8% higher without four-phonon scattering, and unchanged in the relaxation-time approximation.", "Our own correction for the longest sound waves, which phono3py's mesh samples poorly, gives 14% of the conductivity.", "Tunnelling isn't calculated again for the mean values without four-phonon scattering, with one isotope of each element and in grains, but is held at 0.54 W/(m K).", "By the fitted force constants, the lowest optical mode at Γ is 109 cm⁻¹, with 67% of its kinetic energy on Ca, 14% on O and 14% on Si; and the lowest mode of the waves that double the cell, at q = (1/2, 1/2, 0), is 78 cm⁻¹, with 28% of its kinetic energy on Ca, 28% on O (14% on O1), 27% on Co and 18% on Si.", "A separate calculation of its harmonic spectrum, by frozen waves, found no imaginary mode at its own wavevectors."]}, "run_times": {"this_property": ["Drawing of randomly displaced supercells: 3 s on 4 vCPUs (AMD EPYC).", "r²SCAN+U single point, 39 runs (spin-polarised): from 33 s (120 atoms, 2 k-points) to 66 min (200 atoms, 2×2×2 k-mesh) on 16 vCPUs, summing to 3.5 h.", "r²SCAN+U single point, with its SCF unconverged (200 atoms, 2 k-points, spin-polarised): 20 min on 16 vCPUs (AMD EPYC).", "r²SCAN+U single point (200 atoms, 2 k-points, spin-polarised): 59 min on 32 vCPUs (AMD EPYC).", "PBEsol+U single point, 3 runs (40 atoms, spin-polarised): from 11 s (24 k-points) to 21 s (84 k-points) on 16 vCPUs (AMD EPYC), summing to 45 s.", "PBEsol+U search for the lowest filling of the orbitals (40 atoms, 6 k-points, spin-polarised, light settings): 54 s on 4 vCPUs (AMD EPYC).", "PBEsol+U relaxation (40 atoms, 24 k-points, spin-polarised, 6 steps): 24 s on 16 vCPUs (AMD EPYC).", "PBEsol+U single point with band energies, 2 runs (40 atoms, 84 k-points, spin-polarised): 36 s (bands at 32 k-points) and 55 s (bands at 67 k-points) on 16 vCPUs (AMD EPYC).", "PBEsol+U DFPT permittivity and Born charges with their ground state (40 atoms, 24 k-points, 48-point k-mesh for the field's response in a reduced basis, spin-polarised): 6.4 min on 16 vCPUs (AMD EPYC).", "phono3py and FourPhonon, phonon Boltzmann transport with three-phonon scattering and randomly sampled four-phonon processes, after a fit of force constants to given forces (20 atoms, 350 three-phonon q-points): 4.5 min on 16 vCPUs (Intel Xeon).", "Together these used 97 vCPU-hours."]}}